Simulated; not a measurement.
{"series": "Monolayers with Cl on the site of an atom", "what_changes": "the host", "about": "These values are gathered from the members' own records, and the series may have further members that aren't given here. A pair of members is compared in the methods that have both. The methods disagree on it if two put it in opposite orders, each by more than any stated margin, and it's otherwise too close to tell if one is within that margin. Signs are counted likewise. A percentage is null where the mean size is within the margin. Agreement between methods doesn't show that they're right.", "quantities": [{"quantity": "the neutral defect's formation energy, with every element from its own phase, in eV", "methods_and_checks": ["Plane-wave DFT, of single defects or pairs in free-standing monolayers, in cells of 72 to 252 sites at Γ, with no spin–orbit coupling. Each charge's lowest shape and spin was searched for, and charged cells are corrected to a lone defect. HSE06, r²SCAN+rVV10 and rev-vdW-DF2 are relaxed on their own lattices. The screened hybrid, whose exact exchange follows the sheet's screening, is a single point on HSE06's structure. X_Y is X on a site of Y, v a vacancy, ad an adatom and i an interstitial. The levels missed their lab check, by about 15% of the gap against 12 that were measured on substrates, and ordered those no better than chance. HSE06's type of doping was right in 24 of 26 cases. No formation energy was checked against a measurement."], "members": [{"member": "Cl_P in phosphorene", "note": "The defect bends or strains the whole cell, so its energies depend on the cell's size, and a substrate would change them.", "HSE06": 0.55, "r²SCAN+rVV10": 0.34, "rev-vdW-DF2": 0.19}, {"member": "Cl_As in arsenene", "note": "The defect overlaps its images, so this value depends on the cell's size. In r²SCAN+rVV10 it moves by +0.25 eV from Γ to the zone's boundary. At the charge 0 the same atoms were 0.1 eV lower as another defect, in HSE06, which isn't counted.", "HSE06": 0.71, "r²SCAN+rVV10": 0.37, "rev-vdW-DF2": 0.17}, {"member": "Cl_Sb in antimonene", "note": "The defect overlaps its images, so this value depends on the cell's size. In r²SCAN+rVV10 it moves by +0.12 eV from Γ to the zone's boundary. At the charge 0 the same atoms were 0.1 eV lower as another defect, in HSE06, which isn't counted.", "HSE06": 0.08, "r²SCAN+rVV10": -0.27, "rev-vdW-DF2": -0.37}], "agreement": {"margin": 0.1, "all methods": {"on_each_member's_sign": {"agree": 2, "disagree": 0, "too_close_to_tell": 1}, "on_each_pair's_order": {"agree": 2, "disagree": 0, "too_close_to_tell": 1}}, "r²SCAN+rVV10 against HSE06": {"on_each_member's_sign": {"agree": 2, "disagree": 0, "too_close_to_tell": 1}, "on_each_pair's_order": {"agree": 2, "disagree": 0, "too_close_to_tell": 1}, "mean_difference": -0.3, "mean_absolute_difference_as_percent_of_the_mean_size": 67.2, "mean_absolute_difference_in_changes_between_members_as_percent_of_their_mean_size": 22.2}, "rev-vdW-DF2 against HSE06": {"on_each_member's_sign": {"agree": 2, "disagree": 0, "too_close_to_tell": 1}, "on_each_pair's_order": {"agree": 2, "disagree": 0, "too_close_to_tell": 1}, "mean_difference": -0.45, "mean_absolute_difference_as_percent_of_the_mean_size": 100.7, "mean_absolute_difference_in_changes_between_members_as_percent_of_their_mean_size": 28.6}}}, {"quantity": "the (+1/0) level, in eV above the middle of each method's own gap", "methods_and_checks": ["Plane-wave DFT, of single defects or pairs in free-standing monolayers, in cells of 72 to 252 sites at Γ, with no spin–orbit coupling. Each charge's lowest shape and spin was searched for, and charged cells are corrected to a lone defect. HSE06, r²SCAN+rVV10 and rev-vdW-DF2 are relaxed on their own lattices. The screened hybrid, whose exact exchange follows the sheet's screening, is a single point on HSE06's structure. X_Y is X on a site of Y, v a vacancy, ad an adatom and i an interstitial. The levels missed their lab check, by about 15% of the gap against 12 that were measured on substrates, and ordered those no better than chance. HSE06's type of doping was right in 24 of 26 cases. No formation energy was checked against a measurement."], "members": [{"member": "Cl_P in phosphorene", "note": "No such level was found in or near the gap."}, {"member": "Cl_As in arsenene", "note": "HSE06's gap is 2.27 eV. The defect overlaps its images, so this value depends on the cell's size. In r²SCAN+rVV10 it moves by -0.15 eV from Γ to the zone's boundary. At the charge +1, r²SCAN+rVV10 has another shape or spin than HSE06, and rev-vdW-DF2 starts from that. At the charge 0 the same atoms were 0.1 eV lower as another defect, in HSE06, which isn't counted.", "HSE06": -1.27, "screened hybrid": -1.29, "r²SCAN+rVV10": -1.21, "rev-vdW-DF2": -1.11}, {"member": "Cl_Sb in antimonene", "note": "HSE06's gap is 1.80 eV. At the charge +1 the carrier is lower when spread over the cell in r²SCAN+rVV10, where a higher state that holds it is counted. At the charge 0 the same atoms were 0.1 eV lower as another defect, in HSE06, which isn't counted.", "HSE06": -1.21, "screened hybrid": -1.21, "r²SCAN+rVV10": -1.26, "rev-vdW-DF2": -1.14}], "agreement": {"margin": 0.1, "all methods": {"on_each_member's_sign": {"agree": 2, "disagree": 0}, "on_each_pair's_order": {"agree": 0, "disagree": 0, "too_close_to_tell": 1}}, "screened hybrid against HSE06": {"on_each_member's_sign": {"agree": 2, "disagree": 0}, "on_each_pair's_order": {"agree": 0, "disagree": 0, "too_close_to_tell": 1}, "mean_difference": -0.01, "mean_absolute_difference_as_percent_of_the_mean_size": 0.8, "mean_absolute_difference_in_changes_between_members_as_percent_of_their_mean_size": null}, "r²SCAN+rVV10 against HSE06": {"on_each_member's_sign": {"agree": 2, "disagree": 0}, "on_each_pair's_order": {"agree": 0, "disagree": 0, "too_close_to_tell": 1}, "mean_difference": 0.005, "mean_absolute_difference_as_percent_of_the_mean_size": 4.4, "mean_absolute_difference_in_changes_between_members_as_percent_of_their_mean_size": null}, "rev-vdW-DF2 against HSE06": {"on_each_member's_sign": {"agree": 2, "disagree": 0}, "on_each_pair's_order": {"agree": 0, "disagree": 0, "too_close_to_tell": 1}, "mean_difference": 0.115, "mean_absolute_difference_as_percent_of_the_mean_size": 9.3, "mean_absolute_difference_in_changes_between_members_as_percent_of_their_mean_size": null}}}, {"quantity": "the (0/-1) level, in eV above the middle of each method's own gap", "methods_and_checks": ["Plane-wave DFT, of single defects or pairs in free-standing monolayers, in cells of 72 to 252 sites at Γ, with no spin–orbit coupling. Each charge's lowest shape and spin was searched for, and charged cells are corrected to a lone defect. HSE06, r²SCAN+rVV10 and rev-vdW-DF2 are relaxed on their own lattices. The screened hybrid, whose exact exchange follows the sheet's screening, is a single point on HSE06's structure. X_Y is X on a site of Y, v a vacancy, ad an adatom and i an interstitial. The levels missed their lab check, by about 15% of the gap against 12 that were measured on substrates, and ordered those no better than chance. HSE06's type of doping was right in 24 of 26 cases. No formation energy was checked against a measurement."], "members": [{"member": "Cl_P in phosphorene", "note": "HSE06's gap is 1.60 eV.", "HSE06": 1.03, "screened hybrid": 0.86, "r²SCAN+rVV10": 0.78, "rev-vdW-DF2": 0.83}, {"member": "Cl_As in arsenene", "note": "HSE06's gap is 2.27 eV. At the charge 0 the same atoms were 0.1 eV lower as another defect, in HSE06, which isn't counted.", "HSE06": 0.69, "screened hybrid": 0.63, "r²SCAN+rVV10": 0.64, "rev-vdW-DF2": 0.69}, {"member": "Cl_Sb in antimonene", "note": "HSE06's gap is 1.80 eV. At the charge 0 the same atoms were 0.1 eV lower as another defect, in HSE06, which isn't counted.", "HSE06": 0.65, "screened hybrid": 0.61, "r²SCAN+rVV10": 0.6, "rev-vdW-DF2": 0.65}], "agreement": {"margin": 0.1, "all methods": {"on_each_member's_sign": {"agree": 3, "disagree": 0}, "on_each_pair's_order": {"agree": 2, "disagree": 0, "too_close_to_tell": 1}}, "screened hybrid against HSE06": {"on_each_member's_sign": {"agree": 3, "disagree": 0}, "on_each_pair's_order": {"agree": 2, "disagree": 0, "too_close_to_tell": 1}, "mean_difference": -0.09, "mean_absolute_difference_as_percent_of_the_mean_size": 11.4, "mean_absolute_difference_in_changes_between_members_as_percent_of_their_mean_size": 34.2}, "r²SCAN+rVV10 against HSE06": {"on_each_member's_sign": {"agree": 3, "disagree": 0}, "on_each_pair's_order": {"agree": 2, "disagree": 0, "too_close_to_tell": 1}, "mean_difference": -0.117, "mean_absolute_difference_as_percent_of_the_mean_size": 14.8, "mean_absolute_difference_in_changes_between_members_as_percent_of_their_mean_size": 52.6}, "rev-vdW-DF2 against HSE06": {"on_each_member's_sign": {"agree": 3, "disagree": 0}, "on_each_pair's_order": {"agree": 2, "disagree": 0, "too_close_to_tell": 1}, "mean_difference": -0.0667, "mean_absolute_difference_as_percent_of_the_mean_size": 8.4, "mean_absolute_difference_in_changes_between_members_as_percent_of_their_mean_size": 52.6}}}]}